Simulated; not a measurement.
{"formula": "BaLa2Fe2O7", "space_group": "I4/mmm", "property": "band gap and magnetic moments under pressure", "method": {"name": "r²SCAN+U (U = 2.5 eV on Fe), from cells of slightly less and more volume with the shape and atoms relaxed, at 0 K", "program": "dft", "known_error": "In our tests of r²SCAN on nine mostly stiff crystals without moments, the gap's dE/d ln V was on average 1.0 eV from the measured one and its dE/dP 7 meV per GPa, though a soft crystal's error per GPa can be many times that, and those tests say nothing of a magnet's slopes."}, "notes": ["The remaining notes are on the crystal's structure and ground state.", "In our tests on oxides, the gap in r²SCAN with a U missed measured ones by 0.5 eV on average, and was about as often too wide as too narrow.", "r²SCAN+U can choose the wrong magnetic order, or give one to a crystal that really has none."], "caution": "Some of these results are doubtful; see the notes after them.", "structure": {"cell": {"a": 3.945, "c": 20.737}, "sites": [["Ba", "2a", 0, 0, 0], ["La", "4e", 0, 0, 0.1821], ["Fe", "4e", 0, 0, 0.4043], ["O", "2b", 0, 0, 0.5], ["O", "4e", 0, 0, 0.2946], ["O", "8g", 0, 0.5, 0.1055]], "relaxed_in": "r²SCAN+U (U = 2.5 eV on Fe)", "starting_structure": "a calculated one from the Materials Project"}, "values": {"gap_slope_with_pressure_meV_per_GPa": null, "gap_slope_with_log_volume_eV": null, "least_direct_gap_slope_with_log_volume_eV": -0.13, "log_moment_slope_with_log_volume": 0.12, "hydrostatic_bulk_modulus_GPa": 159}, "ground_state": {"method": "r²SCAN+U", "program": "dft", "energy_above_hull_meV_per_atom": 0, "band_gap_eV": 2.76, "magnetic_order": "antiferromagnetic"}, "notes_on_the_results": {"notes": ["With 2% less and more volume (steps of 0.02 in ln V), and the shape and atoms relaxed, in the same magnetic order, the pressure changes by +3.33 and −3.05 GPa, which is a bulk modulus of 159 GPa. Each 1% of volume changes a by 0.35% and c by 0.30%.", "The r²SCAN+U gap changes by −12 meV when squeezed and by +3 meV when stretched. Those make no single slope. The squeezed side alone gives a dE/d ln V of 0.59 eV and the stretched side 0.14, and neither counts as a result.", "The least direct gap changes by −1 meV when squeezed and by −6 meV when stretched, so its dE/d ln V is −0.13 eV and its dE/dP is 0.8 meV per GPa. The two sides differ, so that slope is rough.", "The integral of the spin density's size, which is 0.74 μB per atom, changes by −0.24% when squeezed and by +0.23% when stretched, so d ln m/d ln V is 0.12.", "A slope of under 1 eV in the volume is within the method's error, so even its sign is unsure."]}, "run_times": {"this_property": ["r²SCAN+U relaxation in a fixed cell, 6 runs (24 atoms, 128 k-points, spin-polarised): from 20 s (1 step) to 2.6 min (4 steps) on 16 vCPUs (AMD EPYC), summing to 5.3 min.", "r²SCAN+U single point with band energies, 3 runs (24 atoms, 128 k-points, spin-polarised): from 19 s (bands at 30 k-points) to 34 s (bands at 56 k-points) on 16 vCPUs (AMD EPYC), summing to 74 s.", "Together these used 1.8 vCPU-hours."]}}